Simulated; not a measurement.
{"formula": "C7H11NO4S", "space_group": "P-1", "property": "Bader charges", "method": {"name": "r²SCAN+rVV10, with Bader's analysis of the density", "program": "our DFT code", "known_error": "In our tests on over 100 crystals, our DFT code's and VASP's mean charges of an element differed by 0.01 e in the median, and by about 0.3 e at most, in perchlorates, where our DFT code's match a calculation with all the electrons."}, "notes": ["Sites are numbered by element in the order of the structure's list, and are given only where an element's atoms differ by 0.05 e or more.", "A Bader charge is not an oxidation state: in a salt it's usually smaller, and in an alloy it also counts how the atoms share the space.", "Our own script averages the atoms' charges, and gives any maximum of the density on a bond between two like atoms of a non-metal or metalloid to those atoms.", "The remaining notes are on the crystal's structure and ground state.", "In a crystal of molecules, the gap in r²SCAN+rVV10 was typically 35 to 45% narrower than by G₀W₀ in our tests."], "values": {"mean_charges_e": {"C": 0.01, "H": 0.3, "O": -1.37, "N": -1.22, "S": 3.41}, "charges_of_unlike_sites_e": {"C1": -0.01, "C2": 0.26, "C3": 0.02, "C4": -0.01, "C5": -0.2, "C6": 0.0, "C7": -0.03, "H1": 0.52, "H2": 0.1, "H3": 0.54, "H4": 0.06, "H5": 0.52, "H6": 0.05, "H7": 0.62, "H8": 0.63, "H9": 0.06, "H10": 0.13, "H11": 0.02, "O1": -1.24, "O2": -1.4, "O3": -1.41, "O4": -1.42}, "mean_basin_volumes_Å3": {"C": 10.4, "H": 4.4, "O": 17.3, "N": 12.8, "S": 5.0}}, "structure": {"cell": {"a": 5.847, "b": 8.475, "c": 8.67, "alpha": 92.41, "beta": 97.47, "gamma": 96.28}, "sites": [["C", "2i", -0.0004, 0.2301, 0.3238], ["C", "2i", 0.0753, 0.7008, 0.3735], ["C", "2i", 0.1142, 0.2184, 0.6028], ["C", "2i", 0.1483, 0.1862, 0.4487], ["C", "2i", 0.1911, 0.694, 0.6474], ["C", "2i", 0.2293, 0.6584, 0.4957], ["C", "2i", 0.2725, 0.1688, 0.7372], ["H", "2i", -0.0316, 0.5886, 0.1549], ["H", "2i", 0.0323, 0.2064, 0.2053], ["H", "2i", 0.1492, 0.761, 0.1524], ["H", "2i", 0.1777, 0.0901, 0.81], ["H", "2i", 0.2493, 0.5912, 0.2143], ["H", "2i", 0.2965, 0.1262, 0.4264], ["H", "2i", 0.3372, 0.8803, -0.0069], ["H", "2i", 0.2777, 0.022, 0.0934], ["H", "2i", 0.3559, 0.2711, 0.8127], ["H", "2i", 0.3741, 0.5958, 0.4731], ["H", "2i", 0.4075, 0.1052, 0.6962], ["O", "2i", 0.2189, 0.9146, 0.0531], ["O", "2i", 0.2473, 0.5688, 0.9161], ["O", "2i", 0.5197, 0.7933, 0.873], ["O", "2i", 0.4662, 0.4627, 0.2626], ["N", "2i", 0.1125, 0.6589, 0.2148], ["S", "2i", 0.3889, 0.6428, 0.8052]], "relaxed_in": "r²SCAN+rVV10", "starting_structure": "a measured one from the Crystallography Open Database"}, "ground_state": {"method": "r²SCAN+rVV10", "program": "our DFT code", "energy_above_hull_meV_per_atom": 142, "magnetic_order": "none"}, "notes_on_the_results": {"notes": ["The remaining notes are on the crystal's structure and ground state.", "Its volume ends 6% smaller than in the measured structure from which it began. The calculation leaves out thermal and zero-point expansion."]}, "run_times": {"this_property": ["Our DFT code, r²SCAN+rVV10 single point with Bader charges (48 atoms, 112 k-points): 29 s on 16 vCPUs (AMD EPYC)."]}}